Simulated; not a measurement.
{"formula": "Rb2HfO2(OH)2", "space_group": "C2/m", "property": "refractive index and optical absorption", "method": {"name": "r²SCAN by independent particles, moved to HSE06's gap, without excitons, local fields, phonons or spin–orbit coupling", "program": "dft", "known_error": "In our tests on 54 crystals with direct gaps over 1.2 eV, it missed the refractive index measured below the gap by 3% on average, while Abbe numbers were about a quarter too high, and absorption near the edge was often only half the measured."}, "notes": ["The remaining notes are on the crystal's structure and ground state.", "The gap in r²SCAN is typically 20 to 30% too narrow, by our tests."], "structure": {"cell": {"a": 13.521, "b": 6.183, "c": 3.179, "beta": 101.84}, "sites": [["Rb", "4i", 0.363, 0, 0.9086], ["Hf", "2a", 0, 0, 0], ["O", "4h", 0, 0.2184, 0.5], ["O", "4i", 0.1637, 0, 0.1646], ["H", "4i", 0.1712, 0, 0.4736]], "relaxed_in": "r²SCAN", "starting_structure": "a calculated one from the Alexandria database"}, "values": {"refractive_index_at_long_wavelengths": 1.71, "electronic_permittivity": 2.94, "refractive_index_at_589_nm": 1.74, "refractive_index_at_589_nm_by_polarisation": {"nearly perpendicular to the bc plane": 1.69, "along b": 1.71, "at 4° from c": 1.8}, "birefringence_at_long_wavelengths": 0.104, "birefringence_at_589_nm": 0.11, "abbe_number": 49, "onset_of_direct_absorption_at_1_per_μm_eV": 5.85, "onset_above_band_gap_eV": 0.36, "onset_of_direct_absorption_at_10_per_μm_eV": 6.36, "direct_absorption_at_589_nm_per_μm": 0, "efficiency_of_an_ideal_solar_cell_0.5_μm_thick_by_direct_absorption_percent": 0.0}, "ground_state": {"method": "r²SCAN", "program": "dft", "energy_above_hull_meV_per_atom": 37, "magnetic_order": "none"}, "notes_on_the_results": {"notes": ["Every transition is moved up by 0.99 eV, which makes the least direct gap 5.59 eV, as in HSE06. The band gap in HSE06 is 5.49 eV, and without phonons nothing is absorbed between the two.", "The transition across r²SCAN's least direct gap, at Γ, is weak: its Kane energy 2|p|²/m is 0.73 eV, as a mean over polarisations. The first transition at that point whose mean Kane energy is 1 eV or more lies 0.55 eV higher.", "Some polarisation reaches 1 per μm at 5.63 eV, and at 6.15 eV all of them do, a spread of 0.52 eV. The first polarisation lies along b and the last at 37° from a, 90° apart.", "Up to 13 eV, the mean ε₂, smoothed by 0.1 eV, has 5 peaks, of which the lowest in energy and the most prominent are 2.5 at 7.1 eV, 2.7 at 8.2 eV, 3.0 at 9.6 eV and 3.0 at 12.7 eV.", "The onsets share the error of HSE06's gap. In our tests on crystals other than halides to which it gave 4 to 6 eV, HSE06 missed 14 measured band gaps by 0.4 eV on average, nearly always too narrow, and 28 edges of absorption by as much, either way."]}, "run_times": {"this_property": ["HSE06 single point with band energies (9 atoms, 45 k-points, bands at 3 k-points): 10 s on 16 vCPUs (Intel Xeon).", "r²SCAN single point with independent-particle optics (9 atoms, 135 k-points, 69 bands, k·p interpolation between the k-points): 68 s on 4 vCPUs (Intel Xeon).", "r²SCAN single point with independent-particle optics (9 atoms, 135 k-points, 1 k-point for the optics, 23 empty bands): 27 s on 4 vCPUs (Intel Xeon).", "Together these used 9.0 vCPU-minutes."]}}